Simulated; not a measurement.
{"formula": "Sr4Se3S", "space_group": "R-3m", "property": "point defect", "of": {"defect": "interstitial Sr"}, "method": {"name": "r²SCAN+rVV10 supercell at one k-point, searched from several starting structures in PBEsol, corrected for its size, and set against HSE06's band edges", "program": "VASP 6.6.1, with our DFT code for the band edges and the permittivity, and pydefect 0.10.1 for the correction"}, "notes": ["Charges from +2 to −2 were calculated, in a supercell of 56 atoms whose images lie 11.6 Å apart. There, at one mean-value k-point, away from Γ, VASP relaxed eleven defect structures with PBEsol, and then, with r²SCAN+rVV10, the best at each charge that the defect held. A relaxation stops, often at its first step in the second functional, once it is predicted to gain under 4 meV more in the first or 8 meV in the second, and that gain is counted. One that runs out of steps may have up to 50 meV left. The size correction (after Kumagai and Oba) uses a static permittivity of 10.2.", "Only its likeliest places were calculated, so a lower one may have been missed. Only the nearest neighbours are listed, so longer bonds may be left out. HSE06 often makes so wide a gap too narrow, by a few tenths of an eV or, in the widest, by over 2 eV, so levels may lie further from one edge or both than is given, and one just inside the true gap may be missed. The edges' error also passes into the formation energies of charged states, and of those with a shallow or localised carrier.", "The remaining notes are on the crystal's structure and ground state.", "The gap in r²SCAN+rVV10 is typically 20 to 30% too narrow, by our tests."], "caution": "Some of these results are doubtful; see the notes after them.", "structure": {"cell": {"a": 4.373, "c": 42.869}, "sites": [["Sr", "6c", 0, 0, 0.127], ["Sr", "6c", 0, 0, 0.3757], ["Se", "3a", 0, 0, 0], ["Se", "6c", 0, 0, 0.2486], ["S", "3b", 0, 0, 0.5]], "relaxed_in": "r²SCAN+rVV10", "starting_structure": "a calculated one from the Materials Project"}, "values": {"host_band_gap_eV": 3.09, "stable_charges": [2, 1, 0], "further_charges_may_be_stable": true, "transition_levels": [{"charges": "+2/+1", "above_valence_band_eV": 2.9, "below_conduction_band_eV": 0.19}, {"charges": "+1/0", "above_valence_band_eV": null, "below_conduction_band_eV": null}], "formation_energy_with_fermi_level_at_valence_band_top_eV": {"+2": -1.11, "+1": 1.79, "0": null}, "formation_energy_with_fermi_level_in_mid_gap_eV": 1.98, "growth_for_these_energies": {"favours_the_defect": "most", "chemical_potentials_from_elements_at_0_K_eV": {"Sr": 0.0}, "in_equilibrium_with": ["elemental Sr"]}, "opposite_growth": {"chemical_potentials_from_elements_at_0_K_eV": {"Sr": -4.78}, "in_equilibrium_with": ["elemental Se", "solid SrSe from the Materials Project"], "adds_to_formation_energy_eV": 4.77}, "unpaired_electrons": {"+2": 0, "+1": 1}}, "ground_state": {"method": "r²SCAN+rVV10", "program": "our DFT code", "energy_above_hull_meV_per_atom": 4, "magnetic_order": "none"}, "notes_on_the_results": {"notes": ["Aligned by the mean electrostatic potential, HSE06's valence-band top lies 0.33 eV below r²SCAN+rVV10's, and its conduction-band bottom 0.19 eV above r²SCAN+rVV10's, whose gap is 2.57 eV with the supercell's settings. Unless it is said below, a deep level stays put while those edges move, so its depth changes by that edge's shift.", "The level (+1/0) isn't given: a further electron may well be held like the one before it, but this method can't show how deeply. It isn't known whether the defect can turn negative. At a charge of +1 the electron has a wide orbital made of the band's own states, so that electron's energy is counted from the conduction-band bottom, and moves with it from r²SCAN to HSE06.", "At a charge of +2, it has 1 S at 2.68 Å, 3 Se at 2.78 Å and 4 Sr at 3.16 to 3.20 Å. At a charge of +1, with one unpaired electron and 41% of the atoms' spin on four Sr, it has 1 S at 2.70 Å, 3 Se at 2.80 Å and 4 Sr at 3.09 to 3.17 Å.", "These energies put the crystal 4 meV per atom above its competing phases of other formulas, which is within the functional's error, so it is taken as level with them, which narrows the chemical potentials' range or fixes them.", "The following capture's numbers are only for information, and aren't settled, since a carrier has a wide orbital, which so small a cell confines. At a charge of +1 the defect can capture a hole from the valence-band top, which frees 2.90 eV. The atoms then move, by 1.5 amu^½ Å in mass-weighted distance, and give 0.22 eV to phonons, so the emission peaks at 2.68 eV. Of that relaxation, 0.15 eV is the correction for the cell's size, mostly for the ions' polarisation beyond it. The motion and its forces are only those within the cell. They relax too little within the cell for the phonons' energy to be told from noise, but by a classical estimate the band is 0.25 eV wide at half its height at 300 K. As it came, that energy is 25 meV, for a Huang–Rhys factor of 8.7, which is only for information. The two states' parabolas cross 8.2 eV up, which is the classical barrier to capture without light. Any error in HSE06's gap passes into these energies.", "These further numbers aren't settled. By r²SCAN+rVV10's own states, at +2, +1, 0, −1 and −2, (+1/0) lies 0.09 eV inside the conduction band. A carrier in a wide orbital is counted from its band edge there, and moves with it from r²SCAN to HSE06. The energy of so spread an electron depends on the cell. At its one k-point, the perfect crystal's lowest empty level lies 0.47 eV above the conduction-band bottom.", "These numbers aren't settled, and are only for information. With the Fermi level at the valence-band top, the formation energy came out at 4.83 eV or less at a charge of 0 and 12.29 eV at −2. A bound isn't a run's energy, but that of the next charge with a weakly bound carrier added.", "With the Fermi level at the valence-band top, the formation energy is 8.44 eV at a charge of −1. By these runs that charge is never stable, and in a larger cell the defect may not keep it.", "With the Fermi level less than 0.56 eV above the valence-band top its energy is below zero, so it would form until it had pushed the Fermi level back."], "on_the_method": {"known_error": "This sort of defect wasn't checked systematically, but donors' levels deeper than 0.1 eV were 0.4 eV from measured ones on average, and anion vacancies' 0.6 eV; formation energies were 0.5 eV off for Schottky and Frenkel pairs, nearly all in halides, and a like calculation of neutral oxygen vacancies was 0.8 eV off."}}, "run_times": {"this_property": ["Our DFT code, r²SCAN single point, 2 runs (8 atoms): 5 s (49 k-points) and 12 s (196 k-points) on 4 vCPUs (AMD EPYC).", "Our DFT code, r²SCAN single point with band energies, 2 runs (8 atoms, 49 k-points): 9 s (bands at 9 k-points) and 11 s (bands at 41 k-points) on 4 vCPUs (AMD EPYC).", "Our DFT code, HSE06 single point with band energies (8 atoms, 49 k-points, bands at 1 k-point): 26 s on 16 vCPUs (AMD EPYC).", "Our DFT code, r²SCAN single point with band energies (8 atoms, 100 k-points, bands at 4 k-points): 16 s on 4 vCPUs (Intel Xeon).", "Our DFT code, r²SCAN DFPT Γ-point phonons, permittivity and Born charges with their ground state (8 atoms, 49 k-points, further k-points of its own for the field's response): 14 s on 16 vCPUs (AMD EPYC).", "pydefect, finite-size charge corrections, 14 runs: 2 to 3 s each on 4 vCPUs, summing to 38 s.", "Its runs, timed or not, include those on the perfect crystal, and any on an element, but not those behind its hull of competing phases."]}}